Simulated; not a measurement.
{"formula": "TaVO4", "space_group": "I4_1md", "property": "infrared spectrum", "method": {"name": "PBEsol+U (U = 2.4 eV on V), from the harmonic vibrations at Γ and the Born charges", "program": "dft", "known_error": "In our tests of r²SCAN on 200 measured infrared and Raman lines of 41 crystals, half of the frequencies were within 1.6% and nine in ten within 7%, soft ones worst, but no intensity was compared with a measurement; none of those tests was in PBEsol+U."}, "notes": ["By symmetry, the optical modes are 6B1 + 2B2, seen in Raman spectra alone; 5A1 + 9E, seen in both Raman and infrared spectra; and 2A2, seen in neither.", "The lines are at their harmonic, transverse frequencies. Stability away from Γ wasn't calculated. Only some are described one by one, mostly the strongest. Intensities are areas, averaged over directions and for a mole of the formula as it's written. A relative one has the largest as 100, and is null where symmetry forbids the line. Brackets give the direction of the field that is absorbed. Only the main shares of the kinetic energy are given. A line with no motion named may still stretch bonds.", "The values leave out spin–orbit coupling.", "The remaining notes are on the crystal's structure and ground state.", "In our tests on oxides, the gap in r²SCAN with a U missed measured ones by 0.5 eV on average, and was about as often too wide as too narrow.", "r²SCAN+U can choose the wrong magnetic order, or give one to a crystal that really has none."], "structure": {"cell": {"a": 6.614, "c": 6.09}, "sites": [["Ta", "4a", 0, 0, 0], ["V", "4a", 0, 0, 0.4882], ["O", "8b", 0, 0.2991, 0.4809], ["O", "8b", 0, 0.3022, 0.9948]], "relaxed_in": "r²SCAN+U (U = 1 eV on V)", "starting_structure": "a calculated one from the Materials Project"}, "values": {"infrared_active_lines": 14, "strongest_line_cm-1": 499, "its_intensity_km_per_mol": 2456, "total_intensity_km_per_mol": 8958, "highest_polar_longitudinal_frequency_cm-1": 758, "lines": [{"frequency_cm-1": 107, "symmetry": "E (⊥ c)", "relative_intensity": 22, "raman_active": true, "kinetic_energy": "Ta 46%, O 29%, V 25%"}, {"frequency_cm-1": 172, "symmetry": "E (⊥ c)", "relative_intensity": 46, "raman_active": true, "kinetic_energy": "Ta 53%, O 41%"}, {"frequency_cm-1": 219, "symmetry": "E (⊥ c)", "relative_intensity": 17, "raman_active": true, "kinetic_energy": "O 66%, V 19%, Ta 16%"}, {"frequency_cm-1": 275, "symmetry": "E (⊥ c)", "relative_intensity": 17, "raman_active": true, "kinetic_energy": "O 49%, V 49%"}, {"frequency_cm-1": 300, "symmetry": "A1 (∥ c)", "relative_intensity": 39, "raman_active": true, "kinetic_energy": "O 45%, Ta 36%, V 18%"}, {"frequency_cm-1": 319, "symmetry": "E (⊥ c)", "relative_intensity": 16, "raman_active": true, "kinetic_energy": "V 66%, Ta 18%, O 16%"}, {"frequency_cm-1": 375, "symmetry": "A1 (∥ c)", "relative_intensity": 55, "raman_active": true, "kinetic_energy": "V 51%, O 49%", "motion": "stretches V–O"}, {"frequency_cm-1": 499, "symmetry": "E (⊥ c)", "relative_intensity": 100, "raman_active": true, "kinetic_energy": "O 93%", "motion": "stretches Ta–O"}, {"frequency_cm-1": 597, "symmetry": "E (⊥ c)", "relative_intensity": 37, "raman_active": true, "kinetic_energy": "O 95%", "motion": "stretches Ta–O and V–O"}, {"frequency_cm-1": 836, "symmetry": "B1", "relative_intensity": null, "raman_active": true, "kinetic_energy": "O 100%", "motion": "stretches Ta–O"}], "all_absorbing_lines_cm-1": [107, 172, 219, 275, 300, 319, 370, 375, 454, 472, 499, 597, 618, 742], "their_relative_intensities": [22, 46, 17, 17, 39, 16, 1, 55, 3, 8, 100, 37, 1, 3]}, "ground_state": {"method": "r²SCAN+U", "program": "dft", "energy_above_hull_meV_per_atom": 0, "magnetic_order": "ferromagnetic"}, "notes_on_the_results": {"notes": ["Perturbation theory here doesn't take r²SCAN+U with spin, so the crystal was relaxed again in PBEsol+U, with a U of 2.4 eV on V. These results are for that crystal, and the structure that is given is the one from which it began. The new cell is 0.6% smaller, and its gap on the k-mesh is 1.21 eV.", "The Born charges, as means over directions and each element's atoms, are 7.54 for Ta, 3.66 for V and −2.80 for O."]}, "run_times": {"this_property": ["PBEsol+U single point, 5 runs (12 atoms, spin-polarised): from 8 s (45 k-points, light settings) to 43 s (7×7×7 k-mesh) on 4 vCPUs (Intel Xeon), summing to 94 s.", "PBEsol+U search for the lowest filling of the orbitals, 2 runs (12 atoms, 3×3×3 k-mesh, spin-polarised, light settings): 10 to 44 s each on 4 vCPUs (Intel Xeon).", "PBEsol+U relaxation (12 atoms, 4×4×4 k-mesh, spin-polarised, 6 steps): 73 s on 4 vCPUs (Intel Xeon).", "PBEsol+U single point with band energies, 3 runs (12 atoms, 7×7×7 k-mesh, spin-polarised): from 66 s (bands at 44 k-points) to 82 s (bands at 62 k-points) on 4 vCPUs (Intel Xeon), summing to 3.7 min.", "PBEsol+U DFPT Γ-point phonons, permittivity and Born charges with their ground state (12 atoms, 192 k-points, 384-point k-mesh for the field's response in a reduced basis, spin-polarised): 3.0 min on 16 vCPUs (AMD EPYC).", "Together these used 78 vCPU-minutes."]}}